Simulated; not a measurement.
{"formula": "C2H6OS", "space_group": "P2_1/c", "property": "band gap", "method": {"name": "HSE06, without phonons or spin–orbit coupling, but for the values that name the coupling", "program": "dft", "known_error": "In our tests on crystals of molecules or rare-gas atoms, HSE06's gap was 2 to 4.6 eV narrower than our G₀W₀'s and 3.8 narrower than one measured band gap, though 0.3 above one edge of absorption."}, "values": {"band_gap_eV": 5.68, "gap_type": "direct", "valence_top_at": "Γ", "conduction_bottom_at": "Γ", "least_direct_gap_eV": 5.68, "band_gap_with_spin_orbit_eV": 5.68}, "structure": {"cell": {"a": 5.199, "b": 6.662, "c": 10.977, "beta": 94.75}, "sites": [["C", "4e", 0.1812, 0.069, 0.3728], ["C", "4e", 0.2082, 0.669, 0.4088], ["H", "4e", 0.0026, 0.17, 0.0993], ["H", "4e", 0.0281, 0.5505, 0.1347], ["H", "4e", 0.2354, 0.1972, 0.3187], ["H", "4e", 0.2591, 0.0811, 0.4681], ["H", "4e", 0.2807, 0.5244, 0.3804], ["H", "4e", 0.2841, 0.707, 0.5017], ["O", "4e", 0.394, 0.1305, 0.6684], ["S", "4e", 0.3168, 0.6464, 0.8051]], "relaxed_in": "r²SCAN+rVV10", "starting_structure": "a measured one, of the deuterated compound, from the Crystallography Open Database"}, "ground_state": {"method": "r²SCAN+rVV10", "program": "dft", "energy_above_hull_meV_per_atom": 153, "band_gap_eV": 4.55, "magnetic_order": "none"}, "notes_on_the_results": {"notes": ["Spin–orbit coupling doesn't change the gap in r²SCAN on this structure, and so is taken not to change HSE06's."]}, "run_times": {"this_property": ["HSE06 single point with band energies (40 atoms, 18 k-points, bands at 6 k-points): 13 s on 16 vCPUs (AMD EPYC).", "r²SCAN single point (40 atoms, 30 k-points): 12 s on 4 vCPUs (Intel Xeon).", "r²SCAN single point (40 atoms, 108 k-points): 9 s on 16 vCPUs (AMD EPYC).", "r²SCAN single point with band energies, 2 runs (40 atoms, 30 k-points): 7 s (bands at 5 k-points) and 11 s (bands at 81 k-points) on 16 vCPUs (AMD EPYC).", "r²SCAN+SOC single point with band energies (40 atoms, 30 k-points, with a search for the band edges over many further k-points): 14 s on 16 vCPUs (AMD EPYC).", "Together these used 15 vCPU-minutes.", "Of these, the runs added for a study of the band edges with spin–orbit coupling (methods run: r²SCAN, r²SCAN+SOC) used 12 vCPU-minutes.", "A calculation may also rest on runs that weren't added for it."]}}